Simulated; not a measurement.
{"formula": "YPd2Al", "space_group": "P6_3/mmc", "property": "phonon-limited electrical resistivity", "method": {"name": "Harmonic phonons and their coupling to the electrons by linear response in r²SCAN, without spin–orbit coupling, and then the Boltzmann equation, whose result our own script scales to the converged plasma energy", "program": "dft", "known_error": "In our tests it gave 0.35 to 1.6 times the measured resistivities of 37 compounds, and typically 0.85 times."}, "notes": ["The mesh of phonons stands for a supercell 13 Å wide. The electrons' smearing of 0.4 eV, with which the phonons were calculated, can hide a weak charge-density wave. For the sums over the Fermi surface, the phonons and their coupling were interpolated onto a much denser mesh.", "The resistivity that is given without an axis is the inverse of the conductivity's mean over directions, the mean free path is a mean too, and the plasma energy a root mean square.", "The wire is a square one along the best of three directions at right angles, whose walls scatter every electron diffusely. Wires in other directions may differ: in our two tests on cubic metals, they gave up to 7% more in NiAl, and about twice as much in ReO₃.", "In our tests on 20 superconductors, λ in r²SCAN was typically 1.5 times the value inferred from experiment."], "caution": "Some of these results are doubtful; see the notes after them.", "values": {"resistivity_300K_microohm_cm": 17, "resistivity_by_axis_300K_microohm_cm": {"a": 14, "c": 24}, "resistivity_rise_300K_percent_per_K": 0.36, "resistivity_77K_microohm_cm": 2.7, "resistivity_of_8nm_wire_along_best_of_three_axes_300K_microohm_cm": 24, "current_weighted_mean_free_path_300K_nm": 7.7, "drude_lifetime_300K_fs": 11, "electronic_thermal_conductivity_by_wiedemann_franz_300K_W_per_m_K": 44, "plasma_energy_eV": 5.2, "plasma_energy_by_axis_eV": {"a": 5.6, "c": 4.3}, "root_mean_square_fermi_speed_1e6_m_per_s": 0.57, "states_of_both_spins_at_fermi_level_per_eV_per_atom": 0.6, "electron_phonon_coupling_lambda": 0.38, "transport_electron_phonon_coupling": 0.4, "phonon_energy_below_which_half_of_the_transport_coupling_lies_meV": 15, "phonon_energy_below_which_half_of_the_resistivity_at_77K_lies_meV": 13}, "structure": {"cell": {"a": 4.345, "c": 9.15}, "sites": [["Y", "2c", "1/3", "2/3", 0.25], ["Pd", "4f", "1/3", "2/3", 0.5777], ["Al", "2a", 0, 0, 0]], "relaxed_in": "r²SCAN", "starting_structure": "a calculated one from the Materials Project"}, "ground_state": {"method": "r²SCAN", "program": "dft", "energy_above_hull_meV_per_atom": 0, "magnetic_order": "none"}, "notes_on_the_results": {"notes": ["The density of states is averaged over much less than 0.1 eV, and a mean over that range differs from it.", "In μΩ cm, the resistivity is 1207 times the transport coupling, λ_tr, over the square of the plasma energy in eV, times 0.96 for how fully 300 K excites the phonons, and times 0.95 for the rest: the current favours the states that scatter least, and the bands change within kT of the Fermi level. The rise with temperature and the value at 77 K are by Ziman's formula, which at 77 K lay 10 to 80% above the full Boltzmann equation in our tests.", "The mean free path isn't scaled to the converged plasma energy, and its convergence with the mesh for the Fermi surface wasn't checked. With an eighth of the points on the mesh for the Fermi surface, the resistivity comes out within 1%, and the wire's differs by under 1%. The full mesh's density of states is within 3% of the converged one. The phonons' own mesh wasn't refined. At q = (0.5, 0, 0) and q = (0.5, 0, 0.5) in the reciprocal axes of the cell that is given, where a distortion would double the primitive cell, the phonons are merely interpolated, so an instability there could be missed.", "The remaining notes are on the crystal's structure and ground state.", "Learned potentials relaxed some other structures of this formula and put them higher, and DFT didn't calculate them, so one may still be lower."]}, "run_times": {"this_property": ["r²SCAN single point, 2 runs (8 atoms): 6 s (81 k-points) and 12 s (864 k-points) on 4 vCPUs (Intel Xeon 6975P-C).", "r²SCAN relaxation (8 atoms, 324 k-points, 4 steps): 12 s on 4 vCPUs (Intel Xeon 6975P-C).", "r²SCAN DFPT electron–phonon coupling with its ground state, Boltzmann resistivity and Eliashberg equations (8 atoms, 486 k-points, 18-point q-mesh, 9,216-point fine k- and q-mesh): 22 min on 60 vCPUs (Intel Xeon).", "Together these used 22 vCPU-hours."]}}